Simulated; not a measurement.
{"formula": "YInGe2", "space_group": "P4/mmm", "property": "Bader charges", "method": {"name": "r²SCAN, with Bader's analysis of the density", "program": "our DFT code", "known_error": "In our tests on over 100 crystals, our DFT code's and VASP's mean charges of an element differed by 0.01 e in the median, and by about 0.3 e at most, in perchlorates, where our DFT code's match a calculation with all the electrons."}, "notes": ["A Bader charge is not an oxidation state: in a salt it's usually smaller, and in an alloy it also counts how the atoms share the space.", "Our own script averages the atoms' charges, and gives any maximum of the density on a bond between two like atoms of a non-metal or metalloid to those atoms.", "Electrons between the atoms, as in an electride, count as an atom's unless the density has a maximum there."], "structure": {"cell": {"a": 4.572, "c": 4.096}, "sites": [["Y", "1a", 0, 0, 0], ["In", "1c", 0.5, 0.5, 0], ["Ge", "2e", 0, 0.5, 0.5]], "relaxed_in": "r²SCAN", "starting_structure": "a calculated one from the Alexandria database"}, "values": {"mean_charges_e": {"Y": 1.59, "In": -0.02, "Ge": -0.79}, "mean_basin_volumes_Å3": {"Y": 15.6, "In": 22.4, "Ge": 23.8}}, "ground_state": {"method": "r²SCAN", "program": "our DFT code", "energy_above_hull_meV_per_atom": 101, "magnetic_order": "none"}, "run_times": {"this_property": ["Our DFT code, r²SCAN single point with Bader charges (4 atoms, 2,420 k-points): 24 s on 4 vCPUs (Intel Xeon)."]}}